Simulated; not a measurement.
{"film": "amorphous Ga–Zn oxide (Ga:Zn = 1:1)", "defect": "one H in an oxygen vacancy", "series": "Single H atoms in oxygen vacancies in amorphous Ga–Zn oxide (Ga:Zn = 1:1), from site to site", "method": "Plane-wave PAW DFT in our DFT code, at the one k-point (¼, ¼, ¼) and at the film's own fixed lattice. r²SCAN found the structures, with the middle of a smooth cutoff at 330 eV in the searches and then at 540 eV. HSE06, DD-PBE0 and HISS are single points at those structures, at 510 eV. DD-PBE0 has 1/ε∞ = 0.306 of exact exchange, by the film's calculated ε∞, and HISS is a double range-separated hybrid. An even number of electrons was relaxed without spin, and then tested for a lower magnetic state in r²SCAN, but in the hybrids only at saddles with a narrow gap. \"HSE06, relaxed\" is no single point, but has each structure converged again in HSE06. At each charge DFT relaxed starting structures about the site, and for a full shell that stayed there a learned potential proposed more. The lowest form at the site was taken, which needn't be the lowest in the cell. Where hops were searched, it then settled, step by step, into any lower minimum that it reaches with its electrons kept, either over less than 0.2 eV or, if that minimum is no hop away, by a way no higher than its lowest hop. Values are for the settled form unless they say otherwise. Only forms with the H on metal were searched, and a hydroxyl beside trapped electrons may lie lower. Further electrons count as the defect's if a metal within 4.2 Å of the H has a good share of them, so their trap may be a new bond beside it. Some starts at −1 moved metals or an O by 1 to 3 Å to make room for one, and how fast such a form arises is unknown. The learned potential followed up only the first round of those starts, and only where that gave a new or lower form. A formation energy has the Fermi level at the conduction edge, counts O from ½O₂ and H from ½H₂ at rest, and has Kumagai and Oba's correction for a charge's images. A level (q/q′) is the Fermi level at which those charges tie. Levels are counted from the same method's conduction edge in the perfect cell, with its atoms at rest, so a negative one is in the gap and a positive one in the band. That edge is at Γ, from a 2×2×2 mesh. Electrons that spread over more than a quarter of the atoms are the band's, and give no value. Atoms' shares and charges, lengths and harmonic wavenumbers are r²SCAN's. A free energy adds the ideal gas and three modes for each atom that comes or goes, and no other change in the film's vibrations or edges. To see whether the glass itself had relaxed, each full shell's form was undone, with any missing O put back in the best of up to 25 holes. A form one hop away wasn't, and may include such a gain. It's the end of one of the lowest few hops, and others may end lower. In, Ga and Zn count as bonded to O within 2.65, 2.35 and 2.5 Å, and to H within 2.45, 2.2 and 2.25. A bond to O is broken or made if it passes that by 0.15 Å on both sides. Coordinates are in Å from the O, the vacant site, the H or the middle of two H.", "film's_making": "The film is modelled by 8 cubic, periodic and stoichiometric cells of 162 atoms, with no surface and no hydrogen of their own. A learned potential cooled each from a melt, at 10 K/ps from 1,900 to 700 K, at no pressure. r²SCAN relaxed the cells to zero pressure, though a cube keeps a shear stress of about 1 GPa, and aged them: it put a vacancy (neutral, and +2) or a proton at each O, or a hydride beside each metal atom, relaxed, undid that and relaxed again, and kept any form that was over 0.04 eV lower with no O–O or metal–metal bond. A wider search can still find lower ones. A sputtered or ALD film isn't made so, and its structure may differ.", "known_errors": "At 34 sites r²SCAN's search was repeated with twice the effort and another seed. Of their 60 forms, 49 kept their energy within 0.05 eV. Seven came out lower, by up to 0.4 eV (about 30% of r²SCAN's gap), and four higher, by up to 0.75. Forms in five compositions were relaxed again in cells eight times as large, in r²SCAN at the lower cutoff and with no new search. Some bare vacancies then gave their electrons to the band, and fell by 0.4 to 1.5 eV (30% of r²SCAN's gap or more), so the small cell can hold forms that a film wouldn't. They were all three neutral ones whose filled level lay within 0.3 eV of the conduction edge, three of 13 from there to 0.7, and seven of nine at +1 within 0.6, but none of 13 deeper forms. With electrons kept at the defect, 39 levels moved by 0.05 eV (root mean square; 4% of that gap), and 81 formation energies by 0.06, but 20 others, in which more than five atoms move over 0.5 Å, by 0.18 (15%). At the same structures, 16 r²SCAN levels differed in VASP by 0.04 eV, and 40 formation energies by 0.07 (root mean squares; 3 and 5% of the gap). From each method's conduction edge, 29 levels lay on average 0.57 eV higher in r²SCAN than in the RPA with G₀W₀'s edge, and 0.40 higher in HSE06 (19 and 14% of G₀W₀'s gap). DD-PBE0's and HISS's differed from the RPA's by 2 and 5% of it (root mean squares), though their gaps are 17% wider. Those tests were made before starts that rearrange the film were added at −1. With about twice the starts, that form's energy then stayed within 0.05 eV at 11 of 16 sites, fell at two, by up to 0.7 eV (about half of r²SCAN's gap), and rose at three, by up to 0.5. In cells eight times as large, 20 forms with two electrons trapped beside one H were relaxed again too. Five of the nine whose filled level lay over r²SCAN's conduction edge or within 0.3 eV of it gave them to the band, but none of 11 deeper ones. With their electrons kept, their levels moved by 0.05 eV (root mean square; 3% of r²SCAN's gap). ", "lab_check": "We found no measured thermodynamic level or formation energy of this defect in an amorphous film, so those and their trends with composition are unchecked. In crystalline ZnO, r²SCAN makes H on an O site a shallow donor, as is observed. Five of hydrogen's harmonic wavenumbers in crystalline ZnO and In₂O₃ were 5.3% from measured ones in r²SCAN (root mean square, with the stretches' anharmonicity taken out), which just misses our bar of 5%. This defect's two were 8% low and 5% high. HSE06's gap of amorphous InGaZnO₄ is 21% under measured ones, and DD-PBE0's and HISS's are 8 to 9% over.", "cell": {"atoms": "Ga36 Zn36 O90", "side_Å": 12.69, "film's_density_g/cm³": 5.17}, "site": "cell 7, site 87 (GaZn2), an O that was chosen at random, apart from its cell's others", "that_O_in_the_perfect_film": {"its_metals_(and_how_many_O_each_has)": "Ga at 1.80 Å (4 O), Zn at 1.85 Å (4 O), Zn at 1.96 Å (4 O)", "Bader_charge_e": -1.3, "electron's_potential_energy_over_the_mean_at_O_eV": 0.11, "atoms_within_3.5_Å_xyz": "O 0.00 0.00 0.00; Ga -0.10 -0.19 -1.78; Zn -1.30 1.17 0.63; Zn 0.47 -1.21 1.47; O 0.28 -2.92 0.41; O 1.53 0.10 -2.57; O -1.44 0.89 -2.48; O 2.41 -1.54 1.06; O -0.07 -1.98 -2.34; O -3.06 0.52 -0.02; O 2.01 0.74 2.46; Ga -0.85 -2.99 -1.03; O -0.76 -1.24 2.95; O -0.90 3.15 0.38; O -1.55 1.64 2.47; Ga 3.17 0.12 1.12"}, "cell's_gap_eV": {"r²SCAN": 1.85, "HSE06": 3.09, "DD-PBE0": 4.35, "HISS": 3.98, "HSE06, relaxed": 3.12}, "calculated_static_permittivity_in_the_correction": 10.8, "charges": [{"charge": "+1", "starting_structures": "26", "hydrogen_is": "H on metal", "hydrogen": [{"nearest_O_Å": 2.638, "its_metals": "Zn at 1.58 Å (3 O), Zn at 1.78 Å (4 O)", "Bader_charge_e": -0.4}], "from_the_chosen_site_Å": 0.32, "film's_change": {"furthest_move": "O by 1.14 Å", "move_over_0.5_Å": "3 O and 1 Ga", "bonds_broken": "2 Zn–O", "bonds_made": "2 Ga–O and 2 Zn–O"}, "atoms_within_3.5_Å_xyz": "H 0.00 0.00 0.00; Zn -1.26 0.89 0.34; Zn 0.39 -1.11 1.34; O 0.11 -2.63 0.05; O 1.81 0.56 2.24; O 2.31 -1.65 0.90; O 1.38 -0.21 -2.68; O -1.03 2.92 0.05; O -1.66 1.46 2.18; Ga -0.41 -0.52 -3.04; O -3.11 0.36 -0.18; O -1.64 0.75 -2.63; O -0.86 -1.28 2.82; Ga 3.08 0.00 0.94; Ga -1.04 -3.03 -1.27", "H's_wavenumbers_cm⁻¹": [1705, 978, 531], "formation_energy_eV": {"r²SCAN": 3.48, "HSE06": 3.68, "DD-PBE0": 4.28, "HISS": 4.36, "HSE06, relaxed": 3.69}, "of_which_the_images'_correction_in_r²SCAN_eV": 0.12, "to_add_for_a_free_energy_eV": {"for its O, against 0.2 bar of O₂": {"100 °C": -0.39}, "for its H, against 0.05 bar of H₂": {"100 °C": 0.31}, "note": "Those two gases can't be in equilibrium together. In H₂, water sets a far lower potential for O, which wasn't calculated."}}, {"charge": "0", "starting_structures": "11, of which 3 gave electrons to the conduction band", "hydrogen_is": "H on metal", "hydrogen": [{"nearest_O_Å": 2.593, "its_metals": "Zn at 1.62 Å (3 O), Zn at 1.70 Å (3 O)", "Bader_charge_e": -0.39}], "trapped_electrons": {"of_the_highest_filled_level": "Ga with 3 O has 31% (and gains 0.55 e), Zn with 3 O has 9% (and gains 0.22 e)", "closest_of_those_metals": "Ga–Zn at 2.77 Å, against 3.01 in the perfect film"}, "from_the_chosen_site_Å": 0.88, "film's_change": {"furthest_move": "Zn by 1.70 Å", "move_over_0.5_Å": "1 Zn, 1 O and 1 Ga", "bonds_broken": "1 Ga–O and 2 Zn–O", "bonds_made": "1 Ga–O and 2 Zn–O"}, "trapped_electrons'_Kohn–Sham_level_eV": {"r²SCAN": -0.33, "HSE06": -1.0, "DD-PBE0": -2.12, "HISS": -1.6, "HSE06, relaxed": -0.99}, "formation_energy_eV": {"r²SCAN": 4.42, "HSE06": 4.43, "DD-PBE0": 4.54, "HISS": 4.82, "HSE06, relaxed": 4.42}}, {"charge": "−1", "starting_structures": "57, of which 21 gave electrons to the conduction band, 3 trapped their charge elsewhere in the film and 6 went to another place or bonding", "hydrogen_is": "H on metal", "hydrogen": [{"nearest_O_Å": 2.409, "its_metals": "Ga at 1.59 Å (2 O), Ga at 1.86 Å (4 O)", "Bader_charge_e": -0.46}], "trapped_electrons": {"of_the_highest_filled_level": "Zn with 3 O has 16% (and gains 0.54 e), Ga with 2 O has 13% (and gains 0.72 e), Zn with 3 O has 8% (and gains 0.21 e)", "closest_of_those_metals": "Zn–Ga at 2.39 Å, against 3.01 in the perfect film"}, "from_the_chosen_site_Å": 2.44, "film's_change": {"furthest_move": "O by 1.18 Å", "move_over_0.5_Å": "1 O", "bonds_broken": "1 Ga–O", "bonds_made": "1 Zn–O"}, "atoms_within_3.5_Å_xyz": "H 0.00 0.00 0.00; Ga 0.88 1.25 0.43; Ga 0.24 -1.75 0.56; O -1.52 -1.53 1.07; O 1.43 -1.83 -0.84; O -0.27 2.39 -0.63; O 1.29 -1.29 1.99; O 2.50 1.13 -0.46; Ga -2.04 2.09 -0.07; O -1.29 -1.76 -2.00; O -1.86 1.74 1.78; Ga 2.86 -0.61 -1.27; O -2.93 0.85 -1.06; Zn 0.56 -1.75 -2.66; Zn -2.51 -0.30 2.06; Zn 0.08 2.30 2.43; Zn 1.48 0.28 3.15", "H's_wavenumbers_cm⁻¹": [1866, 1008, 685], "trapped_electrons'_Kohn–Sham_level_eV": {"r²SCAN": -1.36, "HSE06": -2.19, "DD-PBE0": -3.34, "HISS": -2.88, "HSE06, relaxed": -2.14}, "formation_energy_eV": {"r²SCAN": 4.19, "HSE06": 3.88, "DD-PBE0": 3.47, "HISS": 3.9, "HSE06, relaxed": 3.85}, "of_which_the_images'_correction_in_r²SCAN_eV": 0.14, "to_add_for_a_free_energy_eV": {"for its O, against 0.2 bar of O₂": {"100 °C": -0.39}, "for its H, against 0.05 bar of H₂": {"100 °C": 0.34}, "note": "Those two gases can't be in equilibrium together. In H₂, water sets a far lower potential for O, which wasn't calculated."}}], "level_(+1/−1)_from_the_conduction_edge_eV": {"r²SCAN": 0.35, "HSE06": 0.1, "DD-PBE0": -0.4, "HISS": -0.23, "HSE06, relaxed": 0.08}, "stable_charge_at_the_conduction_edge,_before_any_hop": {"r²SCAN": "+1", "HSE06": "+1", "DD-PBE0": "−1", "HISS": "−1", "HSE06, relaxed": "+1"}, "those_methods_agree_on_it": false, "formation_energy_of_this_site's_vacancy_with_no_H,_before_any_settling_elsewhere,_by_charge_eV": {"+2": {"r²SCAN": 4.41, "HSE06": 4.81, "DD-PBE0": 5.93, "HISS": 5.85, "HSE06, relaxed": 4.83}, "0": {"r²SCAN": 3.32, "HSE06": 3.19, "DD-PBE0": 3.3, "HISS": 3.58, "HSE06, relaxed": 3.18}}, "energy_of_filling_it_from_H₂,_for_each_H,_with_electrons_at_the_conduction_edge_eV": {"from charge 0 to +1": {"r²SCAN": 0.16, "HSE06": 0.49, "DD-PBE0": 0.98, "HISS": 0.78, "HSE06, relaxed": 0.51}, "from charge +2 to +1": {"r²SCAN": -0.92, "HSE06": -1.14, "DD-PBE0": -1.65, "HISS": -1.49, "HSE06, relaxed": -1.14}}, "notes": ["At charge +1, the film doesn't go back once the defect is undone, but in r²SCAN stays 0.12 eV over where it began.", "At charge 0, in r²SCAN, the highest filled level lies over the conduction edge or within 0.6 eV of it, so in a larger cell the band may take its electrons."], "note_on_the_runs": "A run of rough relaxations has up to four, with the time of all and the steps of the longest.", "run_times": ["rough r²SCAN relaxations of a search, in our DFT code, 50 runs (162 atoms): 78 to 1,987 s each on 4 vCPUs (AMD EPYC, Intel Xeon).", "relaxations with a learned potential, and not DFT, 2 runs (162 atoms): 6 to 7 s each on one shared H100.", "r²SCAN relaxation and single point, in our DFT code, 4 runs (162 atoms): 219 to 762 s each on 8 vCPUs (AMD EPYC, Intel Xeon).", "single points in HSE06, DD-PBE0, HISS, with the search for lower states, in our DFT code, 3 runs (162 atoms): 39 to 120 s each on one H100.", "HSE06 relaxation and single point, in our DFT code, 3 runs (162 atoms): 24 to 54 s each on one H100.", "r²SCAN force constants by finite differences, in our DFT code, 3 runs (162 atoms): 246 to 397 s each on 8 vCPUs (Intel Xeon).", "the molecule O₂ in each method, in our DFT code (2 atoms): 79 s on one H200.", "the molecule H₂ in each method, in our DFT code (2 atoms): 50 s on one H200.", "rough r²SCAN relaxations of a search, in our DFT code (162 atoms): 8 s on one H200.", "r²SCAN relaxation and single point, in our DFT code (162 atoms): 11 s on one H200.", "single points in HSE06, DD-PBE0, HISS, with the search for lower states, in our DFT code (162 atoms): 34 s on one H200.", "HSE06 relaxation and single point, in our DFT code (162 atoms): 17 s on one H200.", "single points in r²SCAN, HSE06, DD-PBE0, HISS, with the search for lower states, in our DFT code (162 atoms): 113 s on one H200.", "single points in HSE06, with the search for lower states, in our DFT code (162 atoms): 30 s on one H200."]}